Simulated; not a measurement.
{"formula": "Ca3Ge2P4", "space_group": "P2_1/c", "property": "relaxed structure and formation energy", "method": {"name": "r²SCAN", "program": "dft", "known_error": "On compounds other than oxides and halides in our tests, it missed measured formation enthalpies by 0.06 eV per atom and volumes by 1.6% on average. Its competing phases and elements may have used any of our builds. Put on one zero, their energies agreed within 0.13 meV per atom in nine of ten, but about one magnetic run in fifty ended in another state."}, "notes": ["A learned potential took the relaxation's first steps, and DFT finished it. No distortion of lower symmetry was looked for, except any that an order of spins or orbitals brings, so the crystal may be unstable against one.", "The hull is built from a list of measured and predicted phases of these elements, in the same method. Most of those were relaxed by a learned potential and then loosely by DFT, which in a few left the potential's cell as it was.", "A label such as Ca1 counts that element's sites, in the structure's order.", "The formation energy is relative to fcc Ca, diamond Ge and black P (measured enthalpies usually start from red P or else from white P, which lies higher).", "Our list of phases has no other structure of this formula, so none was compared."], "structure": {"cell": {"a": 7.127, "b": 17.474, "c": 7.056, "beta": 111.73}, "sites": [["Ca", "4e", 0.2157, 0.1831, 0.0117], ["Ca", "4e", 0.2571, 0.0607, 0.5115], ["Ca", "4e", 0.2622, 0.5596, 0.5043], ["Ge", "4e", 0.2092, 0.6259, 0.0303], ["Ge", "4e", 0.3187, 0.742, 0.9158], ["P", "4e", 0.0049, 0.5592, 0.7502], ["P", "4e", 0.0367, 0.6852, 0.224], ["P", "4e", 0.4905, 0.1974, 0.7731], ["P", "4e", 0.4998, 0.5661, 0.2448]], "relaxed_in": "r²SCAN", "before_relaxation": {"source": "a measured one from the Crystallography Open Database", "space_group": "P2_1/c", "cell": {"a": 7.123, "b": 17.459, "c": 7.045, "beta": 111.79}, "sites": [["Ca", "4e", 0.2143, 0.1836, 0.0121], ["Ca", "4e", 0.2586, 0.061, 0.5122], ["Ca", "4e", 0.2624, 0.5595, 0.5057], ["Ge", "4e", 0.2098, 0.6263, 0.0294], ["Ge", "4e", 0.3188, 0.7418, 0.9156], ["P", "4e", 0.0048, 0.5595, 0.7509], ["P", "4e", 0.0372, 0.6852, 0.2224], ["P", "4e", 0.4901, 0.1973, 0.7736], ["P", "4e", 0.4995, 0.5671, 0.2455]]}}, "values": {"formation_energy_eV_per_atom": -0.944, "energy_above_hull_meV_per_atom": 0, "cohesive_energy_eV_per_atom": 4.0, "band_gap_eV": 1.0, "gap_is_direct": false, "least_direct_gap_eV": 1.07, "density_g_per_cm3": 3.17, "volume_Å3_per_atom": 22.67, "magnetic_order": "none", "dimensions_of_bonding": 3, "is_polar": false, "nearest_neighbours_Å": {"Ge–P": 2.29, "Ca–P": 2.9}, "neighbours": {"Ca1, Ca2 and Ca3": "6 P at 2.90 to 3.10 Å [CaP₆ octahedron, angles 80 to 101°]", "Ge1 and Ge2": "3 P at 2.29 to 2.39 Å and 1 Ge at 2.42 Å [GeP₃, with angles of 110 to 118°]", "P1 and P4": "1 Ge at 2.29 to 2.31 Å and 5 Ca at 2.90 to 2.95 Å", "P2 and P3": "2 Ge at 2.34 to 2.39 Å (93 to 97° apart) and 4 Ca at 2.99 to 3.10 Å"}, "shortest_distances_of_other_pairs_Å": {"Ca–Ge": 3.29, "Ca–Ca": 3.84}, "lowest_mixture_of_other_formulas": [{"formula": "Ca5P8", "space_group": "C2/m", "share_of_atoms": 0.481, "formation_energy_eV_per_atom": -1.081, "structure_is_from": "the Materials Project"}, {"formula": "Ca4GeP4", "space_group": "P-43n", "share_of_atoms": 0.333, "formation_energy_eV_per_atom": -1.145, "structure_is_by_analogy": true}, {"formula": "Ge", "share_of_atoms": 0.185}], "energy_above_that_mixture_meV_per_atom": -41}, "measured": ["Measured at an unlisted temperature: a = 7.123 Å, b = 17.459 Å, c = 7.045 Å and β = 111.79° (Zeitschrift für Naturforschung B 37, 1564, 1982; COD 7222708). The relaxed volume is 0.3% larger. In the measured cell, the relaxed fractional coordinates put every atom within 0.02 Å of its measured place.", "Measured: volume 22.60 Å³/atom (diffraction)."], "notes_on_the_results": {"notes": ["Through its 6 P, Ca1 shares edges with 8 Ca and 1 Ge, and corners with 4 Ca (Ca–P–Ca 172 to 175°) and 8 Ge. Through their 6 P, Ca2 and Ca3 each share edges with 9 Ca and 2 Ge, and corners with 4 Ca (Ca–P–Ca 172 to 179°) and 4 Ge. Through its 3 P, Ge1 shares edges with 3 Ca, and corners with 8 Ca and 1 Ge (Ge–P–Ge 93°). Through its 3 P, Ge2 shares edges with 2 Ca, and corners with 8 Ca and 3 Ge (Ge–P–Ge 93 to 97°).", "The relaxed crystal is itself among the listed phases, one from the Materials Project, and the Materials Project or the COD lists a sample in its space group.", "No moments survive from a start with parallel spins.", "The band gap is indirect, from Γ to the zone-boundary point k = (0.5, 0, −0.5). The least direct gap lies at Γ. Here k is in the reciprocal axes of the conventional cell.", "At its size, the gap in r²SCAN is typically 20 to 40% too narrow, by our tests, and can be under half the real one."]}, "run_times": {"relaxation_and_ground_state": ["The learned potential PET-MAD, first guess at the structure, which DFT may not use (36 atoms): 9 s on 4 vCPUs (AMD EPYC).", "r²SCAN single point, 2 runs (36 atoms): 15 s (12 k-points, spin-polarised) and 21 s (60 k-points) on 16 vCPUs (AMD EPYC).", "r²SCAN relaxation (36 atoms, 24 k-points, 5 steps): 29 s on 16 vCPUs (AMD EPYC).", "r²SCAN single point with band energies, 2 runs (36 atoms, 12 k-points): 21 s (bands at 20 k-points) and 26 s (bands at 42 k-points) on 16 vCPUs (AMD EPYC).", "Together these used 30 vCPU-minutes."]}}